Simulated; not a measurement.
{"formula": "AgGaTe2", "space_group": "I-42d", "property": "sound speeds, the Debye temperature, and rough estimates of the thermal conductivity", "method": {"name": "Christoffel's equation for sound, starting from the crystal as relaxed in revPBE+D3", "program": "dft", "run_in": "revPBE+D3", "by_quantity": ["Debye temperature, longitudinal speed of sound, transverse speed of sound: revPBE+D3, from the elastic constants"], "in_general": "The elastic constants, from strained cells in the ground state's own method, give the speeds and the Debye temperature. Cahill's model gives the conductivity of a glass, and Slack's formula a rough one for the crystal, with no scattering calculated and the anharmonicity guessed from Poisson's ratio. In our test on 51 measured crystals, with r²SCAN's elastic constants, Slack's was typically off by a factor of 2.6, either way. The ground state's own program gives the stresses. Our own scripts fit the elastic constants to them, and apply the published formulas."}, "structure": {"cell": {"a": 6.302, "c": 11.979}, "sites": [["Ag", "4a", 0, 0, 0], ["Ga", "4b", 0, 0, 0.5], ["Te", "8d", 0.2662, 0.25, 0.125]], "relaxed_in": "revPBE+D3", "starting_structure": "a measured one from the Crystallography Open Database"}, "values": {"longitudinal_sound_speed_of_a_polycrystal_in_km/s": 3.35, "shear_sound_speed_of_a_polycrystal_in_km/s": 1.55, "Debye_mean_of_the_sound_speeds_in_km/s": 1.73, "highest_sound_speed_in_any_direction_in_km/s": 3.53, "lowest_sound_speed_in_any_direction_in_km/s": 1.19, "acoustic_impedance_of_a_polycrystal_in_MRayl": 20.2, "Debye_temperature_from_the_elastic_constants_in_K": 166, "least_lattice_thermal_conductivity_at_300_K_by_Cahill's_model_in_W/(m_K)": 0.36, "lattice_thermal_conductivity_at_300_K_by_Slack's_formula_in_W/(m_K)": 0.8}, "notes_on_the_results": {"notes": ["Sound, from the elastic constants by the DFT code's revPBE+D3: in a polycrystal 3.35 km/s lengthwise and 1.55 in shear, from a bulk modulus of 48.3 GPa, a shear modulus of 14.5 GPa and a density of 6.04 g/cm³. Its acoustic impedance is 20.2 MRayl.", "The three waves' speeds in km/s are 3.22, 1.90 and 1.76 along a; 3.07, 1.76 and 1.76 along c. Over all directions they range from 1.19 to 3.53.", "Debye temperature: 166 K, from a mean speed of 1.73 km/s, which is over the single crystal's directions and weights the slowest waves most.", "Cahill's model gives 0.36 W/(m K) at 300 K for the conductivity that its lattice would have as a glass, which is roughly the least that it could have.", "Slack's formula gives 0.75 W/(m K) at 300 K, for 8 atoms in the primitive cell and a Grüneisen parameter of 2.25, which is only guessed from Poisson's ratio, 0.36. No scattering of phonons was calculated."]}, "run_times": {"this_calculation": ["revPBE+D3 relaxation in a fixed cell for the elastic constants, 5 runs (8 atoms, 11×11×11 k-mesh): from 17 s (1 step) to 3.5 min (8 steps) on 16 vCPUs, summing to 9.3 min.", "revPBE+D3 single point for the elastic constants (8 atoms, 11×11×11 k-mesh): 23 s on 4 vCPUs (AMD EPYC).", "Together these used 2.5 vCPU-hours."]}}